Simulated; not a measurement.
{"formula": "Sr3Fe2MoO9", "space_group": "P-3m1", "property": "phonon spectrum", "method": {"name": "harmonic phonons by finite displacements in r²SCAN+U", "program": "Our DFT code for the forces and phonopy 4.13 for the interpolation, with our own scripts for the force constants and sums", "known_error": "In our tests of r²SCAN, 11 of 136 crystals with a measured structure had an imaginary mode, and in 7 crystals whose lowest mode was at 20i to 73i cm⁻¹, VASP's lay within 9 cm⁻¹ of it."}, "notes": ["The force constants are from frozen waves at 4 distinct wavevectors, on a superlattice that is at least 11 Å across.", "The LO–TO splitting is from Born charges and ε∞ found by perturbation theory in our DFT code with PBEsol+U, on the crystal as relaxed in PBEsol+U, with a U of 3.5 eV on Fe and 4.38 eV on Mo, so the longitudinal modes and the highest frequency are less sure than the rest.", "The zone's boundary is listed only where a wave doubles the cell.", "The dispersion's lines are in the reciprocal axes of the conventional cell, and run from Γ up to the wave that doubles the primitive cell. A point with * is interpolated, which is least sure for the lowest branches, and can make a real mode imaginary. At ζ = 0 the longitudinal modes have their shift for that direction.", "A negative frequency is an imaginary one.", "The remaining notes are on the crystal's structure and ground state.", "In our tests on oxides, the gap in r²SCAN with a U missed measured ones by 0.5 eV on average, and was about as often too wide as too narrow.", "r²SCAN+U can choose the wrong magnetic order, or give one to a crystal that really has none."], "caution": "Some of these results are doubtful; see the notes after them.", "values": {"has_imaginary_modes": true, "most_imaginary_frequency_cm-1": -110, "most_imaginary_at": "A", "highest_frequency_cm-1": 829, "optical_frequencies_at_gamma_cm-1": [48, 73, 73, 77, 92, 92, 105, 110, 110, 110, 116, 116, 121, 121, 121, 198, 198, 214, 221, 221, 233, 289, 300, 300, 308, 308, 316, 380, 380, 426, 426, 433, 449, 547, 547, 571, 571, 608, 608, 616, 790, 826], "frequencies_at_zone_boundary_cm-1": {"A": [-110, -109, -109, 73, 73, 76, 76, 103, 112, 112, 122, 122, 124, 133, 149, 149, 163, 177, 195, 198, 227, 227, 244, 244, 286, 286, 319, 319, 333, 351, 351, 426, 434, 434, 437, 453, 548, 548, 567, 567, 610, 610, 768, 783, 829], "M": [-84, 85, 88, 91, 95, 97, 98, 100, 111, 119, 127, 145, 148, 169, 169, 170, 175, 194, 218, 225, 237, 246, 254, 274, 275, 285, 315, 326, 330, 351, 393, 394, 397, 445, 445, 459, 553, 559, 562, 599, 605, 609, 768, 770, 809], "L": [79, 82, 88, 92, 93, 98, 101, 106, 107, 116, 130, 136, 151, 156, 159, 164, 167, 206, 209, 228, 232, 257, 259, 266, 276, 288, 288, 319, 331, 348, 384, 396, 401, 432, 451, 458, 548, 568, 579, 599, 605, 610, 734, 778, 813]}, "dispersion_cm-1": {"(ζ, 0, 0)": {"ζ = 0": [0, 0, 0, 48, 73, 73, 77, 92, 99, 105, 110, 110, 110, 116, 116, 121, 121, 151, 198, 214, 218, 221, 233, 287, 289, 300, 300, 308, 316, 375, 380, 419, 426, 426, 433, 449, 547, 552, 571, 571, 608, 616, 741, 790, 826], "ζ = 1/4*": [-60, 60, 60, 95, 102, 103, 104, 104, 106, 112, 114, 118, 128, 135, 137, 154, 165, 172, 208, 217, 221, 239, 249, 250, 277, 281, 306, 316, 335, 370, 381, 407, 419, 429, 449, 450, 549, 560, 570, 575, 606, 615, 753, 781, 818], "ζ = 1/2": [-84, 85, 88, 91, 95, 97, 98, 100, 111, 119, 127, 145, 148, 169, 169, 170, 175, 194, 218, 225, 237, 246, 254, 274, 275, 285, 315, 326, 330, 351, 393, 394, 397, 445, 445, 459, 553, 559, 562, 599, 605, 609, 768, 770, 809]}, "(ζ, ζ, 0)": {"ζ = 0": [0, 0, 0, 48, 73, 73, 77, 92, 99, 105, 110, 110, 110, 116, 116, 121, 121, 151, 198, 214, 218, 221, 233, 287, 289, 300, 300, 308, 316, 375, 380, 419, 426, 426, 433, 449, 547, 552, 571, 571, 608, 616, 741, 790, 826], "ζ = 1/3*": [84, 86, 86, 90, 90, 96, 100, 103, 103, 111, 111, 123, 162, 162, 162, 195, 196, 196, 234, 234, 245, 247, 247, 253, 297, 297, 298, 338, 338, 365, 378, 378, 378, 447, 456, 456, 538, 569, 569, 598, 608, 608, 769, 769, 806], "ζ = 1/2": [-84, 85, 88, 91, 95, 97, 98, 100, 111, 119, 127, 145, 148, 169, 169, 170, 175, 194, 218, 225, 237, 246, 254, 274, 275, 285, 315, 326, 330, 351, 393, 394, 397, 445, 445, 459, 553, 559, 562, 599, 605, 609, 768, 770, 809]}, "(0, 0, ζ)": {"ζ = 0": [0, 0, 0, 48, 73, 73, 77, 92, 92, 107, 110, 110, 110, 116, 116, 121, 121, 159, 198, 198, 214, 221, 221, 273, 300, 300, 308, 308, 316, 380, 380, 423, 426, 426, 433, 449, 547, 547, 571, 571, 608, 608, 742, 796, 826], "ζ = 1/4*": [-87, -73, -73, 44, 44, 83, 92, 92, 106, 110, 110, 119, 119, 120, 135, 140, 140, 159, 208, 211, 211, 240, 240, 243, 278, 278, 324, 324, 327, 365, 365, 428, 430, 431, 431, 452, 547, 547, 569, 569, 609, 609, 753, 792, 827], "ζ = 1/2": [-110, -109, -109, 73, 73, 76, 76, 103, 112, 112, 122, 122, 124, 133, 149, 149, 163, 177, 195, 198, 227, 227, 244, 244, 286, 286, 319, 319, 333, 351, 351, 426, 434, 434, 437, 453, 548, 548, 567, 567, 610, 610, 768, 783, 829]}}, "density_of_states": {"bin_width_cm-1": 50, "percent_of_modes": [1, 11, 17, 9, 10, 8, 7, 5, 7, 3, 1, 8, 5, 0, 1, 4, 2], "percent_imaginary": 1.6}, "mean_frequency_cm-1": null, "zero_point_energy_meV_per_atom": null, "vibrational_entropy_J_per_K_mol_atoms": null, "isochoric_heat_capacity_J_per_K_mol_atoms": null}, "structure": {"cell": {"a": 5.572, "c": 6.854}, "sites": [["Sr", "1a", 0, 0, 0], ["Sr", "2d", "1/3", "2/3", 0.3196], ["Fe", "2d", "1/3", "2/3", 0.8472], ["Mo", "1b", 0, 0, 0.5], ["O", "3e", 0.5, 0, 0], ["O", "6i", 0.1621, 0.8379, 0.6599]], "relaxed_in": "r²SCAN+U (U = 2.5 eV on Fe and 2.7 eV on Mo)", "starting_structure": "a calculated one from the Alexandria database"}, "ground_state": {"method": "r²SCAN+U", "program": "our DFT code", "energy_above_hull_meV_per_atom": 0, "magnetic_order": "antiferromagnetic"}, "notes_on_the_results": {"notes": ["There are imaginary modes at 2 of the 4 wavevectors that were calculated. The lowest calculated mode is 110i cm⁻¹ at A. It has 100% of its kinetic energy on O, and moves the atoms mostly perpendicular to c. O moves furthest. So the crystal would distort at 0 K, unless zero-point motion prevents it. Heat can make such a structure stable, which harmonic phonons can't show.", "The optical frequencies at Γ are without the shift of the longitudinal modes, which takes none above the highest.", "The sums over the modes don't count as values, since they need every mode to be real. With every imaginary mode, which is 1.6% of all, taken as a real one of the same size, the sums over the zone give a mean frequency of 306 cm⁻¹, a zero-point energy of 57.0 meV per atom, and at 298 K an entropy of 24.1 and a heat capacity of 20.2 J/(K·mol of atoms). The lowest gap in the spectrum runs from 459 to 538 cm⁻¹.", "The forces are those of its calculated antiferromagnetic order at 0 K."]}, "run_times": {"this_property": ["Our DFT code, r²SCAN+U single point (15 atoms, 144 k-points, spin-polarised): 55 s on 4 vCPUs (Intel Xeon).", "Our DFT code, r²SCAN+U single point, 56 runs (spin-polarised): from 23 s (15 atoms, 144 k-points) to 2.1 min (30 atoms, 72 k-points) on 16 vCPUs, summing to 56 min.", "Our DFT code, PBEsol+U single point, 2 runs (15 atoms, spin-polarised): 25 s (4×4×4 k-mesh) and 29 s (288 k-points) on 4 vCPUs (Intel Xeon).", "Our DFT code, PBEsol+U relaxation (15 atoms, 4×4×4 k-mesh, spin-polarised, 6 steps): 22 s on 4 vCPUs (Intel Xeon).", "Our DFT code, PBEsol+U single point with band energies (15 atoms, 288 k-points, bands at 38 k-points, spin-polarised): 36 s on 16 vCPUs (Intel Xeon).", "Our DFT code, PBEsol+U single point with band energies, 3 runs (15 atoms, 288 k-points, spin-polarised): from 52 s (bands at 4 k-points) to 76 s (bands at 7 k-points) on 4 vCPUs (Intel Xeon), summing to 3.0 min.", "Our DFT code, PBEsol+U DFPT permittivity and Born charges with their ground state (15 atoms, 100 k-points, further k-points of its own for the field's response, spin-polarised): 84 s on 16 vCPUs (Intel Xeon).", "phonopy, phonon spectrum and thermal properties from given force constants (15 atoms): 4 s on 4 vCPUs (AMD EPYC).", "phonopy, phonon density of states from given force constants (15 atoms): 3 s on 4 vCPUs (AMD EPYC).", "phonopy, phonon dispersion from given force constants (15 atoms): 2 s on 4 vCPUs (AMD EPYC).", "Together these used 16 vCPU-hours."]}}